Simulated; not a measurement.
{"formula": "KAgCuCl5", "space_group": "C2/c", "property": "magnetic ordering temperature, exchange couplings and magnons", "method": {"name": "r²SCAN+U+rVV10 (U = 3 eV on Cu) fit to collinear orders' energies, with a classical Monte Carlo", "program": "The DFT code and UppASD 6.0.2", "known_error": "Our tests had too few crystals with such spins to give its error."}, "notes": ["The couplings are from the energies of collinear orders, with the relaxed crystal held. 16 runs were made, in cells of up to 32 atoms. The k-meshes have 24 to 48 points.", "The Curie–Weiss temperature is much rougher than an ordering temperature, and can have the wrong sign where couplings compete.", "With the same couplings, quantum spins S would have mean-field and Curie–Weiss temperatures (S + 1)/S times as large as these classical ones.", "With a U the couplings and magnons may still be too strong. Classical spins order too low, which can hide that in the temperature.", "The remaining notes are on the crystal's structure and ground state.", "In our tests on five chlorides and bromides, the gap in r²SCAN with a U was up to 1.5 eV too narrow.", "r²SCAN+U+rVV10 can choose the wrong magnetic order, or give one to a crystal that really has none.", "Where Cu is beyond divalent, the gap and the moments can be false: r²SCAN with a U gave both to LaCuO₃, whose films are paramagnetic metals (Wang et al., arXiv:2504.07369, 2025)."], "caution": "Some of these results are doubtful; see the notes after them.", "structure": {"cell": {"a": 7.58, "b": 12.504, "c": 9.073, "beta": 111.07}, "sites": [["K", "4e", 0, 0.325, 0.25], ["Ag", "4a", 0, 0, 0], ["Cu", "4e", 0, 0.6606, 0.25], ["Cl", "4e", 0, 0.0718, 0.25], ["Cl", "8f", 0.0632, 0.2256, 0.5879], ["Cl", "8f", 0.163, 0.4608, 0.9362]], "relaxed_in": "r²SCAN+U+rVV10 (U = 3 eV on Cu)", "starting_structure": "a calculated one from the Alexandria database"}, "values": {"neel_temperature_K": null}, "ground_state": {"method": "r²SCAN+U+rVV10", "program": "dft", "energy_above_hull_meV_per_atom": 66, "magnetic_order": "antiferromagnetic"}, "notes_on_the_results": {"notes": ["The fit is too poor for any of the figures below to be given as a value. Such a misfit comes from couplings of more than two spins, from orbitals that are filled differently in different orders, or from longer couplings than could be fitted.", "They are fitted to E = −Σ J e·e over pairs of unit vectors, so a positive J favours parallel spins. There are 7 couplings, out to 9.1 Å, which take in those of longer bonds. Of the couplings, 5 are too small to tell from none, and taken as none. The fit misses the energies by 4.5 meV per spin, where those energies span 49 meV per spin. The spins are Cu 0.6 μB, by the orders' net moments.", "The chief couplings in meV, each with the first atom's number of such neighbours and how their spins lie: Cu–Cu −11.0 (2 at 6.06 Å, opposed), +13.4 (2 at 8.33 Å, parallel).", "All of one atom's couplings add up to: Cu +48.9 meV. In such a sum each counts as positive where it favours this order. In the model, parallel spins lie 22 meV per spin above this order, with the structure held.", "In the model this order is stable against every small turn, so no spiral, canting or other order lies lower.", "In a classical Monte Carlo (UppASD) it orders at 76 K, against 189 K in mean field. In one direction its order has next to no stiffness, since its layers or chains are hardly coupled or since couplings cancel, and a lone layer or chain of such spins never quite orders. So the Monte Carlo's figure is only an estimate: the temperature at which the order spreads across the finite sample that was simulated, or across one of its layers. Whether and where the real crystal orders would depend on its anisotropy and on quantum fluctuations, which are left out. The Curie–Weiss temperature is +19 K for these classical spins.", "Magnons, by UppASD's linear spin-wave theory without anisotropy: their band is 257 meV wide, and long waves travel at 93 km/s in the fastest direction. The long waves' speed in the slowest direction couldn't be settled."]}, "run_times": {"this_property": ["r²SCAN+U+rVV10 single point, 16 runs (spin-polarised): from 18 s (16 atoms, 48 k-points) to 2.2 min (32 atoms, 24 k-points) on 16 vCPUs (Intel Xeon), summing to 12 min.", "UppASD, classical Heisenberg Monte Carlo temperature scan with the model's ground state and spin waves (4 spins and 8 couplings per cell, supercells of some thousands of spins): 29 s on 16 vCPUs (AMD EPYC).", "Together these used 3.4 vCPU-hours."]}}